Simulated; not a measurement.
{"material": "amorphous SiO₂/largely crystalline HfO₂ with an oxide layer of 75% Mg and 25% Li", "family": "dipole layers between amorphous silica and largely crystalline hafnia", "design": {"dopant": "Mg", "codopant": "Li", "share": 25}, "added_cations_1e14_per_cm2": {"Li": 1.81, "Mg": 5.44}, "method": "Learned potentials made this structure. NEP89 quenched the two films, and PET-MAD relaxed them, and then, with every mass set to 25 u, melted the middle of the stack at 5000 K, held it at 3200 K for 4.5 ps, cooled it to 1400 K in 9 ps and then to 100 K, and relaxed it. r²SCAN at 500 eV (PAW, Γ point, dipole correction) then relaxed it for up to 12 steps, towards 0.12 eV/Å. Atoms tagged 0 stayed where the potentials put them, and those tagged 2 moved as one body. The undoped stacks' and crystalline oxides' values were calculated beforehand in the DFT code, with the same PAW files. A threshold shift is the vacuum step of a blank, which is the same stack with a layer of HfO₂, less this stack's.", "check_against_measurements": "This method missed its check: for six elements, differences between mean shifts were 0.32 V off, where 0.25 was allowed and predicting no change gives 0.44. That supports a large change's direction, and not its size. The other quantities are unchecked. No measured shift was compared for Li.", "limits": "There is no silicon channel, gate metal or fixed charge, and the layer was put at the interface by hand. The potentials have no explicit long-range electrostatics. PET-MAD's energies favour large dipoles more than r²SCAN's do, so it probably exaggerates differences between layers. The slab's free faces can set its gap. The melt's height is fixed by an assumed volume for each oxide, which the added thickness mostly repeats.", "note": "This is one small glass. Its step scatters from glass to glass by 0.6 to 1.2 V, depending on the layer, so only the mean of many is a prediction. A state's shares are as the DFT code divides it among the atoms, and another division would give other shares.", "zero_of_the_shifts": "The blank only adds HfO₂ to HfO₂, which should shift nothing, yet its vacuum step lies 0.26 ± 0.05 V from that of the stack with no layer, for an unknown cause. So the zero of these shifts is unsure by about that much, and those from the blank were mostly more negative than the measured ones.", "threshold_shift_of_all_cells_V": {"mean": -0.521, "standard_error": 0.086, "cells": 126, "mean_from_the_stack_with_no_layer": -0.262}, "r2SCAN": {"vacuum_step_hafnia_less_silica_eV": 0.698, "slab_gap_eV": 3.468, "highest_filled_state_shares": {"Si": 0.0, "O": 0.95, "Hf": 0.05, "Mg": 0.0, "Li": 0.0}, "lowest_empty_state_shares": {"Si": 0.31, "O": 0.64, "Hf": 0.01, "Mg": 0.01, "Li": 0.03}, "threshold_shift_V": -2.481, "largest_force_left_eV_per_angstrom": 0.078, "dopants": {"Li": {"effective_coordination_number": 3.47, "oxygen_bond_angstrom": 2.006, "share_of_its_oxygens_on_Si": 0.43, "share_of_its_oxygens_on_Hf": 0.57}, "Mg": {"effective_coordination_number": 4.31, "oxygen_bond_angstrom": 2.025, "share_of_its_oxygens_on_Si": 0.45, "share_of_its_oxygens_on_Hf": 0.68}}, "Si_O_Si_bridges": 41, "oxygens_on_one_Si": 14, "O_O_bonds": 0}, "structure_from_the_learned_potentials": {"cell_angstrom": [10.5, 10.5, 28.0], "elements": "Si Si Si O O Si O Si O O O O O Si O Si O Si O O O Si O O Si O O O O O Si Si Si O Si Si O Si O O O O Si O Si O O O O O Si Si O O O Si Si O O O Si O O Si O O O O O O O O O O Hf O Hf Hf Hf O O Hf O O O O O O Hf Hf O Hf Hf O O Hf Hf O O Hf Hf Hf O O O Hf O Hf O Hf Hf O O O O O Hf O O Hf O O O O O O O O O O Hf O O O O O Hf O O Hf O O O Hf O O O O Mg Mg O O Mg O Mg Mg Mg Li Li", "tags": "011111111000010101011101111100100011001111100111110000000001000010010111211122221121122112212122121221212111221211121122111121211211222121222221111111111111111", "positions_angstrom": [[6.223, 4.49, 6.548], [5.47, 4.361, 9.411], [1.68, 4.776, 12.415], [7.65, 4.519, 12.478], [6.657, 7.008, 12.288], [2.573, 5.489, 9.59], [1.22, 4.959, 8.839], [8.315, 3.981, 13.875], [8.869, 5.396, 14.599], [4.187, 0.811, 5.897], [7.568, 8.087, 5.999], [6.368, 3.982, 8.076], [7.666, 4.291, 5.8], [1.384, 9.956, 13.961], [9.73, 7.758, 7.48], [5.02, 2.004, 11.564], [4.166, 2.169, 8.092], [2.207, 2.135, 13.07], [9.373, 4.705, 7.735], [1.255, 3.186, 12.195], [1.756, 0.587, 12.827], [9.816, 9.386, 11.906], [4.89, 8.663, 6.353], [0.386, 5.726, 12.584], [6.807, 8.614, 12.104], [6.234, 5.429, 10.365], [5.131, 4.971, 12.837], [6.652, 9.219, 10.589], [3.679, 10.112, 8.191], [10.27, 10.38, 7.208], [6.921, 9.417, 9.021], [9.988, 9.17, 8.222], [6.169, 7.696, 6.808], [6.127, 0.39, 8.373], [6.415, 5.46, 11.978], [4.215, 5.178, 14.156], [9.416, 6.224, 5.451], [9.2, 7.764, 5.946], [9.803, 3.472, 10.113], [2.581, 5.138, 11.142], [2.706, 9.046, 14.071], [0.107, 8.264, 10.973], [1.6, 8.411, 10.214], [8.571, 9.499, 8.899], [10.389, 3.931, 8.747], [0.142, 9.054, 13.335], [5.315, 3.134, 10.443], [7.358, 3.39, 15.072], [2.214, 7.069, 9.442], [8.456, 8.619, 12.452], [9.216, 4.729, 6.104], [3.746, 9.859, 6.571], [6.428, 7.874, 8.432], [5.076, 3.48, 5.943], [2.205, 9.547, 6.03], [0.645, 10.102, 5.875], [0.906, 2.618, 6.205], [0.977, 9.071, 8.842], [0.717, 1.18, 5.403], [3.995, 5.003, 8.974], [3.995, 2.358, 6.471], [5.842, 6.102, 6.51], [2.51, 2.918, 6.079], [4.596, 0.791, 8.854], [4.527, 0.794, 10.501], [0.59, 2.769, 7.825], [10.373, 3.712, 5.528], [2.696, 9.015, 11.129], [10.183, 8.895, 5.18], [5.735, 9.366, 12.978], [2.648, 4.985, 13.682], [4.304, 6.668, 14.786], [9.784, 4.724, 20.998], [9.747, 0.494, 17.294], [8.265, 4.535, 16.863], [6.426, 5.674, 17.119], [1.035, 0.589, 21.291], [6.284, 8.497, 22.388], [2.78, 3.25, 22.39], [6.284, 9.971, 20.999], [4.762, 3.506, 18.618], [9.725, 2.111, 18.577], [6.283, 1.998, 20.806], [2.909, 8.911, 17.04], [4.586, 6.377, 18.948], [4.532, 1.954, 22.763], [1.033, 1.959, 22.764], [4.53, 0.931, 19.169], [6.202, 2.096, 18.745], [9.783, 3.252, 22.391], [2.785, 9.974, 21.005], [9.84, 7.116, 18.694], [6.28, 3.249, 22.39], [9.804, 5.725, 17.217], [1.033, 7.207, 22.764], [9.786, 8.501, 22.392], [7.702, 10.113, 17.249], [2.784, 2.001, 20.805], [7.61, 10.334, 15.265], [4.533, 0.587, 21.29], [4.531, 5.835, 21.284], [6.413, 1.338, 14.708], [6.286, 7.247, 20.801], [5.996, 9.03, 17.799], [8.029, 1.954, 22.762], [1.199, 10.191, 17.421], [7.918, 0.774, 19.119], [2.73, 2.294, 18.729], [8.034, 7.204, 22.757], [1.032, 5.84, 21.288], [6.462, 7.234, 18.557], [1.029, 4.401, 22.817], [8.047, 6.116, 19.228], [1.1, 0.754, 19.157], [2.746, 3.691, 17.213], [4.532, 4.395, 22.812], [9.988, 6.911, 13.818], [1.042, 6.016, 19.214], [9.789, 2.003, 20.807], [2.784, 8.499, 22.39], [0.815, 0.068, 15.319], [2.701, 6.195, 17.062], [6.424, 1.346, 16.926], [7.946, 3.339, 18.446], [8.031, 4.396, 22.813], [4.571, 1.109, 14.925], [9.786, 9.974, 21.004], [0.77, 8.498, 18.373], [1.855, 2.483, 14.58], [6.282, 4.721, 20.998], [2.734, 7.587, 15.611], [8.395, 8.286, 17.843], [4.535, 7.202, 22.757], [2.782, 7.25, 20.804], [9.794, 7.253, 20.804], [2.691, 1.079, 17.158], [8.032, 5.836, 21.286], [0.813, 7.172, 15.112], [2.78, 4.723, 21.002], [8.033, 0.585, 21.291], [4.535, 9.644, 22.815], [8.032, 9.646, 22.816], [1.036, 9.649, 22.82], [4.374, 5.004, 17.331], [9.4, 2.816, 13.565], [6.199, 1.737, 12.607], [9.81, 3.134, 16.674], [0.876, 3.211, 18.876], [9.838, 2.325, 11.642], [10.473, 2.011, 15.217], [9.725, 0.384, 11.493], [4.518, 4.15, 15.364], [3.382, 2.392, 15.771], [3.67, 2.328, 12.433], [2.527, 7.354, 18.768], [3.885, 9.555, 12.514], [1.076, 4.752, 17.636], [0.708, 6.668, 8.13], [4.411, 10.2, 17.486]]}, "structure_after_r2SCAN": {"cell_angstrom": [10.5, 10.5, 28.0], "elements": "Si Si Si O O Si O Si O O O O O Si O Si O Si O O O Si O O Si O O O O O Si Si Si O Si Si O Si O O O O Si O Si O O O O O Si Si O O O Si Si O O O Si O O Si O O O O O O O O O O Hf O Hf Hf Hf O O Hf O O O O O O Hf Hf O Hf Hf O O Hf Hf O O Hf Hf Hf O O O Hf O Hf O Hf Hf O O O O O Hf O O Hf O O O O O O O O O O Hf O O O O O Hf O O Hf O O O Hf O O O O Mg Mg O O Mg O Mg Mg Mg Li Li", "tags": "011111111000010101011101111100100011001111100111110000000001000010010111211122221121122112212122121221212111221211121122111121211211222121222221111111111111111", "positions_angstrom": [[6.223, 4.49, 6.548], [5.449, 4.399, 9.384], [1.644, 4.829, 12.375], [7.597, 4.558, 12.388], [6.629, 7.053, 12.256], [2.569, 5.502, 9.57], [1.206, 4.969, 8.835], [8.259, 4.03, 13.79], [8.827, 5.444, 14.49], [4.187, 0.811, 5.897], [7.568, 8.087, 5.999], [6.368, 3.982, 8.076], [7.666, 4.291, 5.8], [1.352, 10.026, 13.874], [9.73, 7.758, 7.48], [4.987, 2.064, 11.526], [4.166, 2.169, 8.092], [2.168, 2.195, 13.0], [9.373, 4.705, 7.735], [1.212, 3.248, 12.134], [1.716, 0.651, 12.731], [9.801, 9.413, 11.84], [4.89, 8.663, 6.353], [0.359, 5.793, 12.504], [6.792, 8.653, 12.09], [6.187, 5.497, 10.31], [5.065, 5.041, 12.752], [6.632, 9.249, 10.573], [3.679, 10.112, 8.191], [10.27, 10.38, 7.208], [6.918, 9.426, 9.017], [9.988, 9.17, 8.222], [6.169, 7.696, 6.808], [6.127, 0.39, 8.373], [6.37, 5.516, 11.926], [4.179, 5.235, 14.094], [9.416, 6.224, 5.451], [9.2, 7.764, 5.946], [9.768, 3.478, 10.091], [2.584, 5.165, 11.117], [2.66, 9.107, 13.994], [0.104, 8.269, 10.939], [1.612, 8.421, 10.21], [8.571, 9.499, 8.899], [10.389, 3.931, 8.747], [0.121, 9.113, 13.259], [5.294, 3.17, 10.391], [7.275, 3.466, 14.963], [2.22, 7.084, 9.42], [8.447, 8.641, 12.392], [9.216, 4.729, 6.104], [3.746, 9.859, 6.571], [6.428, 7.874, 8.432], [5.076, 3.48, 5.943], [2.205, 9.547, 6.03], [0.645, 10.102, 5.875], [0.906, 2.618, 6.205], [0.977, 9.071, 8.842], [0.717, 1.18, 5.403], [3.974, 5.016, 8.915], [3.995, 2.358, 6.471], [5.842, 6.102, 6.51], [2.51, 2.918, 6.079], [4.596, 0.791, 8.854], [4.51, 0.825, 10.487], [0.59, 2.769, 7.825], [10.373, 3.712, 5.528], [2.716, 9.036, 11.108], [10.183, 8.895, 5.18], [5.737, 9.423, 12.962], [2.599, 5.053, 13.647], [4.275, 6.721, 14.732], [9.703, 4.874, 20.868], [9.686, 0.624, 17.151], [8.186, 4.654, 16.762], [6.352, 5.793, 16.977], [0.954, 0.739, 21.161], [6.203, 8.648, 22.258], [2.699, 3.401, 22.26], [6.203, 10.121, 20.869], [4.718, 3.634, 18.503], [9.649, 2.238, 18.449], [6.202, 2.149, 20.675], [2.839, 8.98, 16.934], [4.513, 6.506, 18.802], [4.451, 2.104, 22.633], [0.953, 2.109, 22.633], [4.455, 1.055, 19.04], [6.13, 2.208, 18.625], [9.702, 3.403, 22.26], [2.704, 10.124, 20.874], [9.762, 7.227, 18.568], [6.2, 3.4, 22.26], [9.729, 5.832, 17.088], [0.953, 7.357, 22.634], [9.706, 8.652, 22.262], [7.643, 10.219, 17.127], [2.703, 2.152, 20.675], [7.574, 10.443, 15.144], [4.452, 0.737, 21.16], [4.45, 5.986, 21.154], [6.33, 1.418, 14.643], [6.206, 7.398, 20.671], [5.932, 9.158, 17.669], [7.948, 2.105, 22.631], [1.126, 10.298, 17.316], [7.842, 0.889, 18.974], [2.653, 2.396, 18.603], [7.954, 7.354, 22.627], [0.952, 5.991, 21.157], [6.385, 7.357, 18.424], [0.949, 4.551, 22.687], [7.969, 6.247, 19.087], [1.018, 0.88, 19.028], [2.7, 3.777, 17.092], [4.451, 4.546, 22.681], [9.932, 6.97, 13.732], [0.962, 6.145, 19.078], [9.709, 2.154, 20.677], [2.703, 8.65, 22.26], [0.759, 0.134, 15.216], [2.62, 6.265, 16.951], [6.316, 1.455, 16.788], [7.868, 3.459, 18.333], [7.951, 4.547, 22.683], [4.472, 1.127, 14.74], [9.705, 10.124, 20.873], [0.684, 8.622, 18.256], [1.793, 2.536, 14.503], [6.202, 4.871, 20.868], [2.682, 7.648, 15.526], [8.331, 8.398, 17.676], [4.454, 7.352, 22.627], [2.701, 7.401, 20.673], [9.713, 7.403, 20.674], [2.641, 1.154, 17.048], [7.951, 5.986, 21.156], [0.757, 7.231, 15.01], [2.699, 4.874, 20.872], [7.952, 0.736, 21.16], [4.455, 9.794, 22.685], [7.951, 9.796, 22.686], [0.955, 9.8, 22.69], [4.321, 5.102, 17.224], [9.341, 2.863, 13.488], [6.182, 1.813, 12.54], [9.7, 3.237, 16.542], [0.795, 3.332, 18.72], [9.797, 2.335, 11.61], [10.387, 2.061, 15.152], [9.694, 0.399, 11.388], [4.496, 4.178, 15.266], [3.341, 2.435, 15.669], [3.621, 2.414, 12.346], [2.451, 7.473, 18.649], [3.889, 9.631, 12.517], [1.025, 4.878, 17.505], [0.704, 6.686, 8.17], [4.325, 10.288, 17.413]]}, "run_times": ["melt and quench of 2 cells with the learned potential PET-MAD, 64 runs (159 atoms): 2,486 to 4,878 s each on 4 vCPUs (AMD EPYC, Intel Xeon).", "r²SCAN relaxation, 127 runs (159 atoms): 87 to 1,360 s each on 16 vCPUs (AMD EPYC, Intel Xeon).", "HSE06 single point, 4 runs (159 atoms): 569 to 758 s each on 16 vCPUs (Intel Xeon)."]}